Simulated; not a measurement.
{"formula": "Sc2Mg3Ni2", "space_group": "Cmmm", "property": "electric field gradients and quadrupole couplings", "method": {"name": "r²SCAN", "program": "our DFT code", "known_error": "In our tests on 74 crystals, 83 quadrupole couplings of various elements lay typically 10% from the measured ones, and within 25% four times in five, though small ones can be far off."}, "notes": ["The gradients are for atoms at rest. Vzz is the tensor's principal value of largest size. A coupling is the size of eQVzz/h, for the isotope's tabulated quadrupole moment Q (Stone, IAEA, INDC(NDS)-0833, 2021). A site's number counts its element's sites in the structure's order.", "The gradient at Ni is less sure than the known error says. In our repeats of gradients over 0.3 × 10²¹ V/m² that passed our other checks, our DFT code's and VASP's sizes differed by over a quarter at 17 of 48 sites of Ni and 12 of 44 of Ir, against 4% of all others."], "caution": "Some of these results are doubtful; see the notes after them.", "values": {"sites": {"Sc": {"Vzz_1e21_V_per_m2": 2.0, "asymmetry": 0.68, "Vzz_axis": "along b", "isotope": "45Sc", "quadrupole_coupling_size_MHz": 10.6, "highest_NQR_line_MHz": 2.17}, "Mg1": {"Vzz_1e21_V_per_m2": -0.43, "asymmetry": 0.03, "isotope": "25Mg", "quadrupole_coupling_size_MHz": 2.09, "highest_NQR_line_MHz": 0.626}, "Mg2": {"Vzz_1e21_V_per_m2": -1.16, "asymmetry": 0.04, "isotope": "25Mg", "quadrupole_coupling_size_MHz": 5.6, "highest_NQR_line_MHz": 1.68}, "Ni": {"Vzz_1e21_V_per_m2": 6.35, "asymmetry": 0.87, "isotope": "61Ni", "quadrupole_coupling_size_MHz": 24.9, "highest_NQR_line_MHz": 13.9}}}, "structure": {"cell": {"a": 3.717, "b": 21.219, "c": 3.392}, "sites": [["Sc", "4i", 0, 0.1809, 0], ["Mg", "2a", 0, 0, 0], ["Mg", "4j", 0, 0.4146, 0.5], ["Ni", "4j", 0, 0.2869, 0.5]], "relaxed_in": "r²SCAN", "starting_structure": "a calculated one, made by putting other elements into a structure from the Materials Project or the Crystallography Open Database and relaxing it with the learned potential PET-OMat"}, "ground_state": {"method": "r²SCAN", "program": "our DFT code", "energy_above_hull_meV_per_atom": 0, "magnetic_order": "none"}, "notes_on_the_results": {"notes": ["At Mg1, Mg2 and Ni, a coarser mesh of k-points may change the gradient by up to a quarter, or by 0.04 × 10²¹ V/m² where it is small.", "Where the asymmetry is near 1, Vzz's sign and axis say little."]}, "run_times": {"this_property": ["Our DFT code, r²SCAN single point with electric field gradients, 2 runs (7 atoms): 15 s (1,386 k-points) and 21 s (3,060 k-points) on 16 vCPUs (AMD EPYC)."]}}